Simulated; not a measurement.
{"formula": "Y3Sb2Se", "space_group": "Immm", "property": "optical response and colour of a metal", "method": {"name": "r²SCAN+rVV10", "program": "dft", "known_error": "In our tests on 21 metals, its reflectance near 633 nm missed the measured one by 4 percentage points in the median, but by 19 to 28 in copper, TiN and AuAl₂, and in an earlier test by 38 in VN."}, "notes": ["The spectrum is that of independent particles, without local fields or spin–orbit coupling. The free electrons' damping isn't calculated, but taken as 0.1 eV. The transitions between bands are smeared by 0.1 eV, and their lifetimes, which would smooth peaks and dips, are left out.", "A reflectance is a flat surface's at normal incidence, and the colour is that of its mirror reflection in daylight. They and ε are means over polarisations. The film is free-standing and has that mean ε, and the sunlight is AM1.5G. The sphere is far smaller than the wavelength, and a value for a range is a mean over photon energy.", "The lowest plasmon is taken as the first energy at which ε₁ rises through zero with an ε₂ under 2, or under 5 if that zero is sharp. The strongest peak of energy loss can lie far higher."], "structure": {"cell": {"a": 4.276, "b": 6.056, "c": 12.797}, "sites": [["Y", "2a", 0, 0, 0], ["Y", "4i", 0, 0, 0.3382], ["Sb", "4j", 0.5, 0, 0.1683], ["Se", "2d", 0.5, 0, 0.5]], "relaxed_in": "r²SCAN+rVV10", "starting_structure": "a calculated one from the Open Quantum Materials Database"}, "values": {"unscreened_plasma_energy_of_free_electrons_eV": 3.97, "least_unscreened_plasma_energy_over_polarisations_eV": 3.87, "polarisation_of_plasmon_and_onset": "none, as they are those of the mean ε", "lowest_plasmon_eV": 1.16, "interband_onset_eV": null, "width_of_clear_window_above_plasmon_eV": 0.0, "reflectance_percent": {"450 nm": 35, "550 nm": 34, "633 nm": 30, "650 nm": 30}, "permittivity_at_633_nm": {"ε1": 8.8, "ε2": 6.1}, "interband_ε2": {"0.5 eV": 5.1, "0.75 eV": 1.4, "1 eV": 0.8, "1.25 eV": 1.5, "1.5 eV": 3.6, "2 eV": 6.2, "3 eV": 9.6, "5 eV": 8.8}, "colour_CIELAB": {"L*": 65, "a*": -3, "b*": -3, "C*": 4}, "sunlight_absorbed_by_an_opaque_piece_percent": 61, "daylight_through_a_10_nm_film_percent": 44, "width_of_hyperbolic_range_eV": 0.0, "absorption_of_a_small_sphere_in_water_um2_per_um3": {"400 to 700 nm": 11, "700 to 1350 nm": 13}, "mean_interband_ε2_from_800_to_2500_nm": 2.0}, "ground_state": {"method": "r²SCAN+rVV10", "program": "dft", "energy_above_hull_meV_per_atom": 0, "magnetic_order": "none"}, "notes_on_the_results": {"notes": ["The free electrons' plasma energy is 3.97 eV (3.9 along a, 4.1 along b and 3.9 along c). With the transitions between bands, the lowest plasmon lies at 1.16 eV, where the mean ε₁ rises through zero and ε₂, with the free electrons' part, is 2.2. With such a loss a zero counts only if its width is under a fifth of its energy, and this one's width is 0.17 eV, which depends on the assumed damping. By axis, the lowest plasmons are: 1.15 eV along a, 1.14 eV along b and 1.18 eV along c.", "Up to 8 eV, the mean ε₂ of the transitions between bands has a local peak of 9.7 at 3.2 eV. It is already over 1 at 0.3 eV, the lowest energy that is looked at, so no onset is given. But it falls under 1 higher up. Counting only energies below 5 eV, it stays there longest from 0.83 eV, and that stretch ends at 1.09 eV. It is over 1 at the plasmon, so no clear window, in which it would stay under 1, opens there.", "Between 0.5 and 5 eV, a small sphere of it in water absorbs with its most prominent peak at 1.04 eV, where its cross-section for each volume is 47 μm² per μm³ and ε is −3.0 + 2.0i for the polarisation that absorbs most. The sphere's plasmon needs ε₁ near −3.5 and a small ε₂.", "From 5.94 eV to 6.39 eV, ε₁ is negative for one polarisation and positive for another, and that is the widest of several such stretches. But to count as hyperbolic it has to be larger in size than ε₂ in both, and no such range is 0.05 eV wide. Within that stretch it comes nearest at 6.18 eV, where ε is −1.7 + 7.4i along a, 1.5 + 6.6i along b and 0.11 + 6.5i along c."]}, "run_times": {"this_property": ["r²SCAN+rVV10 single point with independent-particle optics (6 atoms, 360 k-points, 61 empty bands, k·p interpolation between the k-points): 16 min on 4 vCPUs (AMD EPYC)."]}}